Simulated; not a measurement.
{"formula": "BaSr2LaPt", "space_group": "P4/mmm", "property": "orbital make-up of the electronic states", "method": {"name": "r²SCAN, with Löwdin's projections of the states", "program": "our DFT code", "known_error": "In our tests on 61 crystals, our DFT code and VASP agreed within 0.05 eV on a centre and 1 point on a share nine times in ten, but another choice of orbitals often changes a share by 10 to 60% of itself, and typically moves a centre by 0.1 eV, or by 0.3 for an early metal's d and 0.7 for a metal's p."}, "notes": ["Our DFT code projects the states on free atoms' orbitals, made orthogonal by Löwdin's method, and our own script averages over energy, so counts and shares are approximate.", "A shell's centre is the mean energy of the middle 80% of its filled states, over all its element's atoms, and its marks are the means around their 10% and 90% points. Its count includes its share of the bonds, so a formally empty shell has one too.", "Energies are from the Fermi level, and states are counted down to −12 eV, or −17 for Ba 5p and La 5d. A shell may have gaps between its marks, so its centre is a mean and needn't be a level. Weight in a distant band can pull a mark far out, and the centre too.", "Densities of states are of both spins, and are converged to about 5%, except beside narrow peaks and in dips. Those at the Fermi level are averaged over about 0.1 eV, so beside a steep edge they take in its tail.", "The rest of the states lies in shells that aren't named, such as most elements' outer s, or in no orbital, as between the atoms. Most metals' empty p shells aren't projected on, so their neighbours' counts and shares take in part of that weight.", "The empty d shells of Ba and Sr are projected on for the shares, and not for the counts.", "The d shells of Ba, Sr and La are wide enough to take in part of the neighbours' states, so their weight in the filled states and at the Fermi level can be too high.", "The f shell of La is empty in the free atom, so its count is mixed in from other states, and its weight in the filled states and at the Fermi level depends much on the projection.", "These states are calculated without spin–orbit coupling, which would split Ba 5p and Pt 5d."], "values": {"filled_shells": {"Ba 5p": {"electrons_per_atom": 6.0, "centre_eV": -14.71, "lower_mark_eV": -14.8, "upper_mark_eV": -14.7}, "La 5d": {"electrons_per_atom": 2.4, "centre_eV": -1.5, "lower_mark_eV": -4.0, "upper_mark_eV": -0.2}, "La 4f": {"electrons_per_atom": 0.1, "centre_eV": -2.47, "lower_mark_eV": -3.6, "upper_mark_eV": -0.2}, "Pt 5d": {"electrons_per_atom": 9.2, "centre_eV": -3.38, "lower_mark_eV": -3.8, "upper_mark_eV": -3.0}}, "states_at_the_fermi_level_per_eV_per_atom": 0.78, "mean_states_per_eV_per_atom_in_ranges_from_the_fermi_level": {"−1.5 to 0 eV": 0.75, "−0.3 to 0 eV": 0.88, "0 to 0.3 eV": 0.9, "0 to 1.5 eV": 1.47}, "shares_at_the_fermi_level_percent": {"Ba 5d": 27, "La 5d": 27, "Sr 4d": 25, "La 4f": 2, "Pt 5d": 2, "the rest": 16}, "states_at_the_fermi_level_per_eV_per_atom_of_its_element": {"Ba 5d": 1.07, "Sr 4d": 0.48, "La 5d": 1.05, "La 4f": 0.091, "Pt 5d": 0.088}}, "structure": {"cell": {"a": 6.216, "c": 5.665}, "sites": [["Ba", "1a", 0, 0, 0], ["Sr", "2e", 0, 0.5, 0.5], ["La", "1c", 0.5, 0.5, 0], ["Pt", "1d", 0.5, 0.5, 0.5]], "relaxed_in": "r²SCAN", "starting_structure": "a calculated one from the Alexandria database"}, "ground_state": {"method": "r²SCAN", "program": "our DFT code", "energy_above_hull_meV_per_atom": 72, "magnetic_order": "none"}, "notes_on_the_results": {"notes": ["Within 1.5 eV of the Fermi level the density of states, per eV and atom and averaged over about 0.1 eV, is highest (2.32) at the upper end of that range. Within 1.5 eV of the Fermi level it is lowest (0.22) at −1.20 eV."]}, "run_times": {"this_property": ["Our DFT code, r²SCAN single point with density of states, 2 runs (5 atoms, 252 k-points, 1,452-point k-mesh for the density of states): 35 to 40 s each on 4 vCPUs (AMD EPYC).", "Of these, the runs added for the analysis of the shells (methods run: r²SCAN) used 2.3 vCPU-minutes.", "Of these, the runs added for the analysis of the Fermi level (methods run: r²SCAN) used 2.7 vCPU-minutes.", "A calculation may also rest on runs that weren't added for it."]}}